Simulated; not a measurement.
{"formula": "K2InSi4O10(OH)", "space_group": "P2_1/m", "property": "electric field gradients and quadrupole couplings", "method": {"name": "r²SCAN", "program": "dft", "known_error": "In our tests on 74 crystals, 83 quadrupole couplings of various elements lay typically 10% from the measured ones, and within 25% four times in five, though small ones can be far off."}, "notes": ["The gradients are for atoms at rest. Vzz is the tensor's principal value of largest size. A coupling is the size of eQVzz/h, for the isotope's tabulated quadrupole moment Q (Stone, IAEA, INDC(NDS)-0833, 2021). A site's number counts its element's sites in the structure's order.", "Spin–orbit coupling is left out, which can move the gradients at and beside In. In our tests it moved some heavy elements' by next to nothing, and Bi's in Bi₂Se₃ by over half.", "Our tests had no ²H. Where water or a CH₃, NH₃ or NH₄ group turns, a measured coupling is an average, and can be far smaller.", "The remaining notes are on the crystal's structure and ground state.", "The gap in r²SCAN is typically 20 to 30% too narrow, by our tests."], "caution": "Some of these results are doubtful; see the notes after them.", "values": {"sites": {"K1": {"Vzz_1e21_V_per_m2": 3.52, "asymmetry": 0.32, "isotope": "39K", "quadrupole_coupling_size_MHz": 5.13, "highest_NQR_line_MHz": 2.61}, "K2": {"Vzz_1e21_V_per_m2": 1.37, "asymmetry": 0.32, "isotope": "39K", "quadrupole_coupling_size_MHz": 2.0, "highest_NQR_line_MHz": 1.02}, "K3": {"Vzz_1e21_V_per_m2": 2.13, "asymmetry": 0.56, "isotope": "39K", "quadrupole_coupling_size_MHz": 3.1, "highest_NQR_line_MHz": 1.63}, "K4": {"Vzz_1e21_V_per_m2": 1.37, "asymmetry": 0.04, "isotope": "39K", "quadrupole_coupling_size_MHz": 2.0, "highest_NQR_line_MHz": 0.999}, "In": {"Vzz_1e21_V_per_m2": -2.39, "asymmetry": 0.71, "Vzz_axis": "at 18° to its shortest bond (to O)", "isotope": "115In", "quadrupole_coupling_size_MHz": 44.7, "highest_NQR_line_MHz": 7.13}, "H1": {"Vzz_1e21_V_per_m2": 4.21, "asymmetry": 0.09, "isotope": "2H", "quadrupole_coupling_size_MHz": 0.291, "highest_NQR_line_MHz": 0.224}, "H2": {"Vzz_1e21_V_per_m2": 3.93, "asymmetry": 0.1, "isotope": "2H", "quadrupole_coupling_size_MHz": 0.272, "highest_NQR_line_MHz": 0.21}, "Si1": {"Vzz_1e21_V_per_m2": -2.93, "asymmetry": 0.23}, "Si2": {"Vzz_1e21_V_per_m2": -3.18, "asymmetry": 0.17}, "Si3": {"Vzz_1e21_V_per_m2": -3.36, "asymmetry": 0.04}, "Si4": {"Vzz_1e21_V_per_m2": -3.49, "asymmetry": 0.3}, "O1": {"Vzz_1e21_V_per_m2": 8.2, "asymmetry": 0.25, "isotope": "17O", "quadrupole_coupling_size_MHz": 5.08, "highest_NQR_line_MHz": 1.51}, "O2": {"Vzz_1e21_V_per_m2": 8.51, "asymmetry": 0.18, "isotope": "17O", "quadrupole_coupling_size_MHz": 5.27, "highest_NQR_line_MHz": 1.57}, "O3": {"Vzz_1e21_V_per_m2": -11.0, "asymmetry": 0.92, "isotope": "17O", "quadrupole_coupling_size_MHz": 6.8, "highest_NQR_line_MHz": 1.82}, "O4": {"Vzz_1e21_V_per_m2": 9.07, "asymmetry": 0.06, "isotope": "17O", "quadrupole_coupling_size_MHz": 5.61, "highest_NQR_line_MHz": 1.68}, "O5": {"Vzz_1e21_V_per_m2": -10.6, "asymmetry": 0.79, "isotope": "17O", "quadrupole_coupling_size_MHz": 6.54, "highest_NQR_line_MHz": 1.79}, "O6": {"Vzz_1e21_V_per_m2": 8.67, "asymmetry": 0.19, "isotope": "17O", "quadrupole_coupling_size_MHz": 5.37, "highest_NQR_line_MHz": 1.6}, "O7": {"Vzz_1e21_V_per_m2": 7.55, "asymmetry": 0.39, "isotope": "17O", "quadrupole_coupling_size_MHz": 4.67, "highest_NQR_line_MHz": 1.36}, "O8": {"Vzz_1e21_V_per_m2": 6.02, "asymmetry": 0.41, "isotope": "17O", "quadrupole_coupling_size_MHz": 3.73, "highest_NQR_line_MHz": 1.08}, "O9": {"Vzz_1e21_V_per_m2": 8.16, "asymmetry": 0.36, "isotope": "17O", "quadrupole_coupling_size_MHz": 5.05, "highest_NQR_line_MHz": 1.48}, "O10": {"Vzz_1e21_V_per_m2": 6.65, "asymmetry": 0.25, "isotope": "17O", "quadrupole_coupling_size_MHz": 4.12, "highest_NQR_line_MHz": 1.22}, "O11": {"Vzz_1e21_V_per_m2": 7.73, "asymmetry": 0.54, "isotope": "17O", "quadrupole_coupling_size_MHz": 4.78, "highest_NQR_line_MHz": 1.37}, "O12": {"Vzz_1e21_V_per_m2": 5.14, "asymmetry": 0.47, "isotope": "17O", "quadrupole_coupling_size_MHz": 3.18, "highest_NQR_line_MHz": 0.918}, "O13": {"Vzz_1e21_V_per_m2": 8.52, "asymmetry": 0.28, "isotope": "17O", "quadrupole_coupling_size_MHz": 5.27, "highest_NQR_line_MHz": 1.56}, "O14": {"Vzz_1e21_V_per_m2": 6.34, "asymmetry": 0.32, "isotope": "17O", "quadrupole_coupling_size_MHz": 3.93, "highest_NQR_line_MHz": 1.16}}}, "structure": {"cell": {"a": 11.415, "b": 8.401, "c": 11.668, "beta": 112.24}, "sites": [["K", "2e", 0.0244, 0.25, 0.0282], ["K", "2e", 0.4328, 0.25, 0.0632], ["K", "2e", 0.5314, 0.25, 0.4603], ["K", "2e", 0.9163, 0.25, 0.4155], ["In", "4f", 0.2878, 0.5058, 0.2148], ["H", "2e", 0.2642, 0.25, 0.299], ["H", "2e", 0.5761, 0.25, 0.74], ["Si", "4f", 0.008, 0.5696, 0.2533], ["Si", "4f", 0.2202, 0.0633, 0.4703], ["Si", "4f", 0.2505, 0.5631, 0.8998], ["Si", "4f", 0.3905, 0.0584, 0.7366], ["O", "2e", 0.0487, 0.25, 0.7571], ["O", "2e", 0.1763, 0.25, 0.4649], ["O", "2e", 0.2588, 0.25, 0.2143], ["O", "2e", 0.4093, 0.25, 0.7246], ["O", "2e", 0.6641, 0.25, 0.7489], ["O", "2e", 0.7069, 0.25, 0.0903], ["O", "4f", 0.0874, 0.5351, 0.4018], ["O", "4f", 0.0899, 0.5425, 0.1716], ["O", "4f", 0.1123, 0.5533, 0.7851], ["O", "4f", 0.2473, 0.0123, 0.0221], ["O", "4f", 0.2676, 0.0028, 0.6143], ["O", "4f", 0.3229, 0.0336, 0.4119], ["O", "4f", 0.3542, 0.0302, 0.8577], ["O", "4f", 0.4867, 0.0362, 0.2547]], "relaxed_in": "r²SCAN", "starting_structure": "a measured one from the Crystallography Open Database"}, "ground_state": {"method": "r²SCAN", "program": "dft", "energy_above_hull_meV_per_atom": 0, "magnetic_order": "none"}, "notes_on_the_results": {"notes": ["By Löwdin's projections, In's p orbital along the axis of Vzz holds 0.38 electrons, and the two across it 0.38 each on average. These counts move charge from anions to cations, so they compare only between sites with like neighbours, and to about 0.03 electron. In our tests an imbalance of under 0.2 electron followed the gradient poorly.", "Where the asymmetry is near 1, Vzz's sign and axis say little."]}, "run_times": {"this_property": ["r²SCAN single point with electric field gradients (76 atoms, 48 k-points): 34 s on 16 vCPUs (AMD EPYC).", "r²SCAN single point (76 atoms, 48 k-points): 67 s on 16 vCPUs (AMD EPYC).", "Together these used 27 vCPU-minutes."]}}